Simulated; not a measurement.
{"formula": "C38H16Cl8O4S4", "space_group": "P-1", "property": "relaxed structure and formation energy", "method": {"name": "r²SCAN+rVV10", "program": "dft", "known_error": "On molecular and organic crystals with hydrogen in our tests, none with a Hubbard U, it put 14 formation energies 0.1 eV per atom below their measured enthalpies, and made volumes 5% too small, on average. Its competing phases and elements may have used any of our builds. Put on one zero, their energies agreed within 0.13 meV per atom in nine of ten, but about one magnetic run in fifty ended in another state."}, "notes": ["The hull is built from a list of measured and predicted phases of these elements, in the same method. Most of those were relaxed by a learned potential and then loosely by DFT, which in a few left the potential's cell as it was.", "The formula unit of a net moment is C₁₉H₈O₂S₂Cl₄.", "The formation energy leaves out zero-point energy, which matters with so much hydrogen.", "The cohesive energy is relative to free atoms, and not to free molecules.", "An organic compound can lie far above the hull and still keep, since its bonds change only over high barriers.", "The groups are judged by their atoms' distances, and leave out bonds to metals.", "A label such as C1 counts that element's sites, in the structure's order.", "The formation energy is relative to graphite, H₂ molecules, O₂ molecules, orthorhombic S₈ and Cl₂ molecules.", "Our list of phases has no other structure of this formula, so none was compared.", "r²SCAN+rVV10 can choose the wrong magnetic order, or give one to a crystal that really has none."], "caution": "Some of these results are doubtful; see the notes after them.", "values": {"formation_energy_eV_per_atom": -0.051, "energy_above_hull_meV_per_atom": 298, "cohesive_energy_eV_per_atom": 5.26, "band_gap_eV": 0.06, "gap_is_direct": false, "least_direct_gap_eV": 0.15, "density_g_per_cm3": 1.8, "volume_Å3_per_atom": 12.51, "magnetic_order": "ferrimagnetic", "kind_of_order_is_decided_in_this_method": true, "net_moment_μB_per_formula_unit": 0.01, "covalent_groups_of_non_metals_per_formula_unit": {"C20H12": 1, "C6H4S4": 1, "C6Cl4O2": 2}, "dimensions_of_bonding": 0, "is_polar": false, "nearest_neighbours_Å": {"C–H": 1.08, "C–O": 1.22, "C–C": 1.34, "C–Cl": 1.7, "C–S": 1.72}, "neighbours": {"C1, C10, C13, C14, C15 and C16": "1 H at 1.08 Å and 2 C at 1.37 to 1.41 Å (C–C–C 120 to 122°)", "C2": "1 C at 1.39 Å and 2 S at 1.72 Å", "C3, C6, C8 and C11": "3 C at 1.39 to 1.46 Å", "C4 and C17": "1 O at 1.22 to 1.24 Å and 2 C at 1.45 to 1.48 Å", "C5 and C9": "1 H at 1.08 to 1.09 Å, 1 C at 1.34 Å and 1 S at 1.72 Å (C–C–S 117 to 118°)", "C7, C12, C18 and C19": "2 C at 1.36 to 1.48 Å (122° apart) and 1 Cl at 1.70 to 1.72 Å", "H1, H2, H3, H4, H5, H6, H7 and H8": "1 C at 1.08 to 1.09 Å", "O1 and O2": "1 C at 1.22 to 1.24 Å", "S1 and S2": "2 C at 1.72 Å (95 to 96° apart)", "Cl1, Cl2, Cl3 and Cl4": "1 C at 1.70 to 1.72 Å"}, "lowest_mixture_of_other_formulas": [{"formula": "C", "share_of_atoms": 0.543}, {"formula": "(H3O)Cl", "space_group": "R3m", "share_of_atoms": 0.286, "formation_energy_eV_per_atom": -0.969, "structure_is_from": "the Materials Project"}, {"formula": "HCl", "space_group": "Cmc2_1", "share_of_atoms": 0.114, "formation_energy_eV_per_atom": -0.632, "structure_is_from": "the Materials Project"}, {"formula": "S", "share_of_atoms": 0.057}], "energy_above_that_mixture_meV_per_atom": 298}, "structure": {"cell": {"a": 7.536, "b": 7.517, "c": 15.616, "alpha": 93.56, "beta": 96.2, "gamma": 93.32}, "sites": [["C", "2i", 0.0059, 0.1433, 0.2353], ["C", "2i", 0.0273, 0.5655, 0.4739], ["C", "2i", 0.0587, 0.0297, 0.0899], ["C", "2i", 0.0576, 0.5184, 0.0924], ["C", "2i", 0.0954, 0.7434, 0.3469], ["C", "2i", 0.1118, 0.9154, 0.9427], ["C", "2i", 0.118, 0.4267, 0.9437], ["C", "2i", 0.1179, 0.0619, 0.1797], ["C", "2i", 0.1571, 0.8503, 0.4173], ["C", "2i", 0.1613, 0.8106, 0.7967], ["C", "2i", 0.1714, 0.9436, 0.0348], ["C", "2i", 0.1716, 0.444, 0.0297], ["C", "2i", 0.2184, 0.8388, 0.8848], ["C", "2i", 0.2876, 0.0102, 0.2126], ["C", "2i", 0.3353, 0.8897, 0.0711], ["C", "2i", 0.3925, 0.9232, 0.159], ["C", "2i", 0.407, 0.3468, 0.4492], ["C", "2i", 0.4342, 0.3549, 0.5429], ["C", "2i", 0.4826, 0.4996, 0.4091], ["H", "2i", 0.056, 0.1682, 0.3029], ["H", "2i", 0.1045, 0.7728, 0.2806], ["H", "2i", 0.2228, 0.9832, 0.4182], ["H", "2i", 0.2494, 0.7501, 0.7543], ["H", "2i", 0.3508, 0.8024, 0.9079], ["H", "2i", 0.3331, 0.0419, 0.2804], ["H", "2i", 0.423, 0.8216, 0.0314], ["H", "2i", 0.4785, 0.118, 0.8149], ["O", "2i", 0.1059, 0.533, 0.1699], ["O", "2i", 0.321, 0.2202, 0.4053], ["S", "2i", 0.0029, 0.4619, 0.6372], ["S", "2i", 0.1301, 0.7678, 0.5157], ["Cl", "2i", 0.2446, 0.338, 0.8698], ["Cl", "2i", 0.3558, 0.1706, 0.5908], ["Cl", "2i", 0.3729, 0.3812, 0.0737], ["Cl", "2i", 0.4521, 0.4883, 0.2986]], "relaxed_in": "r²SCAN+rVV10", "before_relaxation": {"source": "a measured one from the Crystallography Open Database", "space_group": "P-1", "cell": {"a": 7.619, "b": 7.622, "c": 15.876, "alpha": 93.23, "beta": 97.75, "gamma": 92.47}, "sites": [["C", "2i", 0.0095, 0.1378, 0.2318], ["C", "2i", 0.0247, 0.5625, 0.4747], ["C", "2i", 0.0604, 0.0281, 0.0894], ["C", "2i", 0.0612, 0.5203, 0.0907], ["C", "2i", 0.0837, 0.7397, 0.3487], ["C", "2i", 0.1107, 0.9173, 0.944], ["C", "2i", 0.1162, 0.4255, 0.9458], ["C", "2i", 0.1203, 0.0576, 0.1781], ["C", "2i", 0.1448, 0.8436, 0.4171], ["C", "2i", 0.1557, 0.8152, 0.8008], ["C", "2i", 0.1722, 0.9448, 0.0357], ["C", "2i", 0.1726, 0.4438, 0.0294], ["C", "2i", 0.2145, 0.8423, 0.8882], ["C", "2i", 0.2899, 0.005, 0.2116], ["C", "2i", 0.3357, 0.893, 0.0722], ["C", "2i", 0.3936, 0.9233, 0.1596], ["C", "2i", 0.4206, 0.3444, 0.451], ["C", "2i", 0.4428, 0.3561, 0.5452], ["C", "2i", 0.486, 0.4982, 0.4092], ["H", "2i", 0.05, 0.1591, 0.2909], ["H", "2i", 0.0907, 0.7767, 0.2931], ["H", "2i", 0.1965, 0.9575, 0.4121], ["H", "2i", 0.2308, 0.764, 0.7642], ["H", "2i", 0.3295, 0.8081, 0.9098], ["H", "2i", 0.3317, 0.0267, 0.2705], ["H", "2i", 0.4103, 0.8355, 0.0372], ["H", "2i", 0.4935, 0.1136, 0.8172], ["O", "2i", 0.1126, 0.5375, 0.1662], ["O", "2i", 0.3489, 0.216, 0.4097], ["S", "2i", 0.009, 0.4656, 0.6362], ["S", "2i", 0.127, 0.7646, 0.5159], ["Cl", "2i", 0.2394, 0.3384, 0.8735], ["Cl", "2i", 0.3725, 0.174, 0.5912], ["Cl", "2i", 0.3743, 0.3827, 0.0742], ["Cl", "2i", 0.4562, 0.48, 0.301]]}}, "measured": ["Measured at 180 K: a = 7.619 Å, b = 7.622 Å, c = 15.876 Å, α = 93.23°, β = 97.75° and γ = 92.47° (Takahashi et al., The journal of physical chemistry letters, 2020; COD 8000412). The relaxed volume is 3.8% smaller. In the measured cell, the relaxed fractional coordinates put every atom but H within 0.22 Å of its measured place, and every H within 0.28 Å. A measured place of H is often rough, above all where it was found with X-rays, which hardly see H and put it too near the atom that it is bonded to. One C atom's nearest C in the measured crystal lies at 1.35 Å, and in the relaxed one those two lie 1.39 Å apart. One C atom's nearest O in the measured crystal lies at 1.21 Å, and in the relaxed one those two lie 1.24 Å apart. Either the calculation or the measurement may be at fault, since published coordinates are often much less sure than the cell."], "notes_on_the_results": {"notes": ["DFT reaches this structure both by itself and after a learned potential has taken the relaxation's first steps. No distortion of lower symmetry was looked for, except any that an order of spins or orbitals brings, so the crystal may be unstable against one.", "The strongest bonds, judged by their lengths, form separate C₂₀H₁₂, C₆H₄S₄ and C₆O₂Cl₄ groups, and the shortest contact between those is H–O at 1.92 Å. Between atoms other than H it is C–O at 3.00 Å.", "The band gap runs from the top of the valence bands at the zone-boundary point k = (0, 0.5, −0.5) in the spin of the negative moments to the bottom of the conduction bands at the zone-boundary point k = (0.5, 0, 0) in the other. The least direct gap within one spin lies at the zone-boundary point k = (0, 0, 0.5). Here k is in the reciprocal axes of the conventional cell.", "In r²SCAN+rVV10, a gap as narrow as this crystal's is often half the real one, or less."]}, "run_times": {"relaxation_and_ground_state": ["The learned potential PET-MAD, first guess at the structure, which DFT may not use (70 atoms): 43 s on 4 vCPUs (AMD EPYC).", "r²SCAN+rVV10 single point, 5 runs (70 atoms): from 19 s (24 k-points, light settings) to 54 s (12 k-points, spin-polarised) on 16 vCPUs (Intel Xeon), summing to 3.1 min.", "r²SCAN+rVV10 relaxation, 6 runs (70 atoms): from 43 s (24 k-points, 7 steps) to 4.9 min (50 k-points, spin-polarised, 12 steps) on 16 vCPUs (Intel Xeon), summing to 13 min.", "r²SCAN+rVV10 single point with band energies, 2 runs (70 atoms, 128 k-points, spin-polarised): 2.9 min (bands at 184 k-points) and 5.0 min (bands at 51 k-points) on 16 vCPUs.", "Together these used 6.5 vCPU-hours."]}}